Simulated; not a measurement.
{"formula": "CaBi2HfO6", "space_group": "R3", "property": "electronic permittivity and Born charges", "method": {"name": "HSE06 perturbation theory, with the ions held, on the structure from r²SCAN", "program": "dft", "known_error": "In our tests of HSE06 on 19 crystals without moments, the electronic permittivity was typically 2% from the measured one, and at worst 35% too low."}, "notes": ["The indices and the reflectance, at normal incidence, hold well below the gap and above the vibrations, and the polarisability is by Clausius and Mossotti's relation. A single permittivity is a mean over directions, and the single index and the reflectance follow from the mean electronic permittivity. The principal indices are listed lowest first, and the birefringence is their spread.", "Tensors have x along a and y in the plane of a and b, and a Born tensor is that of the atom at its site's listed position, with a row for each direction of the field. An element's sites are numbered in the structure's order.", "The structure's stability wasn't tested in HSE06.", "The values leave out spin–orbit coupling.", "The remaining notes are on the crystal's structure and ground state.", "With spin–orbit coupling a gap in r²SCAN is usually too narrow, so it needn't be nearer the real one than the gap without."], "values": {"electronic_permittivity": 4.74, "refractive_index": 2.18, "principal_refractive_indices": [2.145, 2.194, 2.194], "birefringence": 0.049, "reflectance_below_the_gap": 0.137, "electronic_polarisability_Å3_per_formula_unit": 19.9, "electronic_permittivity_tensor": [[4.82, 0, 0], [0, 4.82, 0], [0, 0, 4.6]], "born_charges_e": [{"site": "Ca", "mean": 2.53, "tensor": [[2.6, 0.09, 0], [-0.09, 2.6, 0], [0, 0, 2.39]]}, {"site": "Bi1", "mean": 4.59, "tensor": [[4.94, -0.53, 0], [0.53, 4.94, 0], [0, 0, 3.9]]}, {"site": "Bi2", "mean": 4.3, "tensor": [[4.11, 0.47, 0], [-0.47, 4.11, 0], [0, 0, 4.68]]}, {"site": "Hf", "mean": 4.6, "tensor": [[4.81, 0.19, 0], [-0.19, 4.81, 0], [0, 0, 4.18]]}, {"site": "O1", "mean": -2.73, "tensor": [[-3.22, -0.44, 0.43], [-0.63, -2.56, -0.75], [0.58, -0.77, -2.4]]}, {"site": "O2", "mean": -2.62, "tensor": [[-1.97, 0.14, -0.24], [0.48, -3.22, -0.77], [-0.33, -0.64, -2.66]]}]}, "structure": {"cell": {"a": 5.913, "c": 14.847}, "sites": [["Ca", "3a", 0, 0, 0], ["Bi", "3a", 0, 0, 0.2172], ["Bi", "3a", 0, 0, 0.7148], ["Hf", "3a", 0, 0, 0.5053], ["O", "9b", 0.0123, 0.4195, 0.78], ["O", "9b", 0.0284, 0.7519, 0.6079]], "relaxed_in": "r²SCAN", "starting_structure": "a calculated one from the Alexandria database"}, "ground_state": {"method": "r²SCAN", "program": "dft", "energy_above_hull_meV_per_atom": 54, "magnetic_order": "none"}, "notes_on_the_results": {"notes": ["The remaining notes are on the crystal's structure and ground state.", "Without spin–orbit coupling, a wide gap in r²SCAN of an oxide of Bi is typically within about 10% of the measured edge of absorption."]}, "run_times": {"this_property": ["HSE06 single point (10 atoms, 16 k-points): 7 s on 16 vCPUs (AMD EPYC).", "HSE06 DFPT permittivity and Born charges with their ground state (10 atoms, 16 k-points, 32-point k-mesh for the field's response in a reduced basis, 384-point k-mesh for the sum of the electric susceptibility, 2×2×2 k-mesh for the exact exchange in that response): 16 min on 16 vCPUs (Intel Xeon).", "Together these used 4.2 vCPU-hours."]}}